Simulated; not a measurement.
{"formula": "ZrSe2Br2", "space_group": "P-1", "property": "relaxed structure and formation energy", "method": {"name": "r²SCAN+rVV10", "program": "dft", "known_error": "On layered crystals in our tests, it missed measured formation enthalpies by 0.08 eV per atom and volumes by 1.9% on average. Its competing phases and elements may have used any of our builds. Put on one zero, their energies agreed within 0.13 meV per atom in nine of ten, but about one magnetic run in fifty ended in another state."}, "notes": ["A learned potential took the relaxation's first steps, and DFT finished it. No distortion of lower symmetry was looked for, except any that an order of spins or orbitals brings, so the crystal may be unstable against one.", "The hull is built from a list of measured and predicted phases of these elements, in the same method. Most of those were relaxed by a learned potential and then loosely by DFT, which in a few left the potential's cell as it was.", "In our tests the cohesive energies of 22 transition metals missed by 0.4 eV per atom on average, and a compound carries its elements' errors in proportion.", "A label such as Se1 counts that element's sites, in the structure's order.", "Our list of phases has no other structure of this formula, so none was compared.", "The gap in r²SCAN+rVV10 is typically 20 to 30% too narrow, by our tests."], "values": {"formation_energy_eV_per_atom": -1.296, "energy_above_hull_meV_per_atom": 0, "cohesive_energy_eV_per_atom": 4.17, "band_gap_eV": 1.47, "gap_is_direct": false, "least_direct_gap_eV": 1.52, "density_g_per_cm3": 4.87, "volume_Å3_per_atom": 27.89, "magnetic_order": "none", "dimensions_of_bonding": 2, "is_polar": false, "nearest_neighbours_Å": {"Se–Se": 2.32, "Zr–Br": 2.72}, "neighbours": {"Zr": "4 Br at 2.72 to 2.84 Å and 4 Se (2 at 2.74, 1 at 2.76 and 1 at 2.77 Å)", "Se1": "1 Se at 2.32 Å and 2 Zr at 2.76 and 2.77 Å", "Se2": "1 Se at 2.32 Å and 2 Zr at 2.74 Å", "Br1": "2 Zr at 2.72 and 2.83 Å (103° apart)", "Br2": "2 Zr at 2.73 and 2.84 Å (103° apart)"}, "shortest_distances_of_other_pairs_Å": {"Zr–Zr": 3.51}, "lowest_mixture_of_other_formulas": [{"formula": "ZrBr4", "space_group": "P2/c", "share_of_atoms": 0.5, "formation_energy_eV_per_atom": -1.582, "structure_is_by_analogy": true}, {"formula": "ZrSe3", "space_group": "P2_1/m", "share_of_atoms": 0.4, "formation_energy_eV_per_atom": -1.243, "structure_is_from": "the Materials Project"}, {"formula": "Se", "share_of_atoms": 0.1}], "energy_above_that_mixture_meV_per_atom": -7}, "structure": {"cell": {"a": 6.796, "b": 7.089, "c": 7.319, "alpha": 67.98, "beta": 68.22, "gamma": 61.37}, "sites": [["Zr", "2i", 0.1392, 0.2179, 0.0011], ["Se", "2i", 0.0787, 0.5836, 0.6758], ["Se", "2i", 0.2556, 0.468, 0.1191], ["Br", "2i", 0.1762, 0.9847, 0.7596], ["Br", "2i", 0.4056, 0.8578, 0.2406]], "relaxed_in": "r²SCAN+rVV10", "before_relaxation": {"source": "a calculated one from the Alexandria database", "space_group": "P-1", "cell": {"a": 6.914, "b": 7.167, "c": 7.994, "alpha": 69.27, "beta": 69.6, "gamma": 61.21}, "sites": [["Zr", "2i", 0.1411, 0.2168, 0.0002], ["Se", "2i", 0.0658, 0.5795, 0.7044], ["Se", "2i", 0.257, 0.4729, 0.1009], ["Br", "2i", 0.1622, 0.9841, 0.7794], ["Br", "2i", 0.4137, 0.8652, 0.2209]]}}, "notes_on_the_results": {"notes": ["Through its 4 Se and 4 Br, Zr shares a face with 1 Zr, and edges with 2 Zr.", "The strongest bonds, judged by their lengths, form layers, and the shortest contact between those is Se–Br at 3.62 Å.", "The formation energy is relative to ω-Zr (lower in r²SCAN+rVV10 than its usual form), trigonal Se and solid Br₂.", "No moments survive from a start with parallel spins.", "The band gap is indirect, from a point near k = (0.41, 0.23, −0.24) to a point near k = (0.17, 0.13, −0.02). The least direct gap lies at a point near k = (0.45, 0.3, −0.13). Here k is in the reciprocal axes of the conventional cell."]}, "run_times": {"relaxation_and_ground_state": ["The learned potential PET-MAD, first guess at the structure, which DFT may not use (10 atoms): 11 s on 4 vCPUs (AMD EPYC).", "r²SCAN+rVV10 single point (10 atoms, 48 k-points, spin-polarised): 16 s on 16 vCPUs (Intel Xeon).", "r²SCAN+rVV10 relaxation, 2 runs (10 atoms): 14 s (168 k-points, 2 steps) and 18 s (48 k-points, 9 steps) on 16 vCPUs (Intel Xeon).", "r²SCAN+rVV10 single point with band energies, 3 runs (10 atoms, 48 k-points): from 5 s (bands at 156 k-points) to 13 s (bands at 90 k-points) on 16 vCPUs, summing to 26 s.", "Together these used 20 vCPU-minutes."]}}